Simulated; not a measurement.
{"formula": "Ca4N2Se", "space_group": "Cmcm", "property": "electronic permittivity and Born charges", "method": {"name": "HSE06 perturbation theory, with the ions held, on the structure from r²SCAN", "program": "dft", "known_error": "In our tests of HSE06 on 19 crystals without moments, the electronic permittivity was typically 2% from the measured one, and at worst 35% too low."}, "notes": ["The indices and the reflectance, at normal incidence, hold well below the gap and above the vibrations, and the polarisability is by Clausius and Mossotti's relation. A single permittivity is a mean over directions, and the single index and the reflectance follow from the mean electronic permittivity. The principal indices are listed lowest first, and the birefringence is their spread.", "Tensors have x along a and y in the plane of a and b, and a Born tensor is that of the atom at its site's listed position, with a row for each direction of the field. An element's sites are numbered in the structure's order.", "The structure's stability wasn't tested in HSE06.", "The remaining notes are on the crystal's structure and ground state.", "The gap in r²SCAN is typically 20 to 30% too narrow, by our tests."], "caution": "Some of these results are doubtful; see the notes after them.", "structure": {"cell": {"a": 3.726, "b": 12.219, "c": 12.126}, "sites": [["Ca", "4a", 0, 0, 0], ["Ca", "4c", 0, 0.4363, 0.25], ["Ca", "8f", 0, 0.2626, 0.6007], ["N", "8f", 0, 0.3629, 0.0684], ["Se", "4c", 0, 0.1111, 0.25]], "relaxed_in": "r²SCAN", "starting_structure": "a calculated one from the Alexandria database"}, "values": {"electronic_permittivity": 5.49, "refractive_index": 2.34, "principal_refractive_indices": [2.323, 2.346, 2.362], "birefringence": 0.038, "reflectance_below_the_gap": 0.162, "electronic_polarisability_Å3_per_formula_unit": 19.8, "electronic_permittivity_tensor": [[5.58, 0, 0], [0, 5.4, 0], [0, 0, 5.51]], "born_charges_e": [{"site": "Ca1", "mean": 2.31, "tensor": [[2.34, 0, 0], [0, 2.43, -0.06], [0, -0.13, 2.16]]}, {"site": "Ca2", "mean": 2.17, "tensor": [[2.05, 0, 0], [0, 2.24, 0], [0, 0, 2.2]]}, {"site": "Ca3", "mean": 2.06, "tensor": [[2.27, 0, 0], [0, 1.94, 0.14], [0, 0.05, 1.95]]}, {"site": "N", "mean": -3.2, "tensor": [[-3.36, 0, 0], [0, -3.16, -0.14], [0, -0.22, -3.08]]}, {"site": "Se", "mean": -2.19, "tensor": [[-2.21, 0, 0], [0, -2.24, 0], [0, 0, -2.11]]}]}, "ground_state": {"method": "r²SCAN", "program": "dft", "energy_above_hull_meV_per_atom": 42, "magnetic_order": "none"}, "notes_on_the_results": {"notes": ["Those differ slightly, which adds to the error of any difference between the runs, and can by itself fail a check.", "The field's k-mesh was a little too coarse. So HSE06's response is corrected by two thirds of the change that r²SCAN shows from that mesh to a converged one, since HSE06's electronic permittivity changed by about that share in our tests. Uncorrected, the mean electronic permittivity is 5.45.", "Where the gap without exact exchange is narrow or closed, as it is here, HSE06's electronic permittivity can be far off."]}, "run_times": {"this_property": ["HSE06 single point (14 atoms, 40 k-points): 12 s on 16 vCPUs (AMD EPYC).", "HSE06 DFPT permittivity and Born charges with their ground state (14 atoms, 40 k-points): 2.4 h on 32 vCPUs (AMD EPYC).", "r²SCAN DFPT permittivity and Born charges with their ground state (14 atoms, 40 k-points): 73 s on 16 vCPUs (AMD EPYC).", "r²SCAN DFPT permittivity and Born charges with their ground state (14 atoms, 80 k-points, further k-points of its own for the field's response): 40 s on 16 vCPUs (AMD EPYC).", "Together these used 78 vCPU-hours."]}}